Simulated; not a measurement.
{"fragment": "Al(CH3)2", "formula": "AlC2H6", "covered_by": "(Cp)*, 5 in the cell, or 3.1 a nm²", "abbreviations": {"Cp": "cyclopentadienyl, C5H5"}, "face": "RuAl(100)", "about": "Part of a network of reactions for the thermal atomic layer deposition of RuAl on itself. The slab was cut from the crystal at rev-vdW-DF2's lattice (a = 2.993 Å), and is 8.8 Å thick, with its lowest 57% of atoms held and Al outermost. In rev-vdW-DF2 it had the lowest surface energy of 8 endings of 5 low-index faces that aren't polar, each in its smallest cell, at chemical potentials midway between those of the film's equilibria with its two neighbouring solids. In rev-vdW-DF2's tests of this slab with Cl, CO and an adatom, a finer k-mesh than the energies' moved an energy of adsorption by up to 0.02 eV (0.9%), a wider cell (where the site was the same) by 0.02 eV (0.9%), and more held layers by 0.02 eV (1.2%), where the percentages are of those energies' mean size.", "method": "Plane-wave PAW DFT in our DFT code. rev-vdW-DF2 made the structures and vibrations, from starts that learned potentials proposed, and r²SCAN+rVV10, optB88-vdW and RPBE are single points on those structures. optB88-vdW is close kin to rev-vdW-DF2, so their agreement shows little. RPBE has no dispersion, so it binds large fragments too weakly, to the slab and to each other. A star marks what is adsorbed. Energies are electronic, with no zero-point energy unless they say so. PET-MAD ran with D3 dispersion. The slab is Al72Ru54, with its lowest 72 atoms held, in a cell of 1.61 nm² by 27.5 Å, with a dipole correction. Its k-mesh is 2×2 shifted for structures and 3×3 for energies, which are extrapolated from a Gaussian smearing of 0.2 eV. Each energy had a search for lower electronic states. rev-vdW-DF2's also tested for a magnet, and the other methods have spin only where it found one. In a bond or a structure the slab's atoms are marked (s) and the layer's (l), and z is from the slab's highest atom under the layer alone. Atoms count as bonded within 1.22 times the sum of their covalent radii plus 0.1 Å, and hollows of different stacking aren't told apart. Wavenumbers are with the slab held still, so by the reduced mass the stretch of a bond to one of its atoms is too low, by up to about half where that atom is much the lighter. The layer is held still too, so the stretch of a heavy atom's bond to one of its light atoms can be several times too low. The layer's copies are spectators, and whatever the equation names is added to them. Every structure has that same count, which stay whole on the slab but are arranged anew, and its energy is taken against the layer alone, as its own search arranged it, which needn't be the lowest way. What is added can squeeze the spectators into the rest of a small cell, which can cost more than on a wide face at this coverage. Only a metal atom that is added, bare or in a complex, may bond to spectators, and not if one of its ligands is their like. Any other bond to one counts as another species, and so as another step. Whether such a layer would form, or last at a process's temperature, isn't tested here.", "the_layer_alone_in_rev-vdW-DF2": {"copies_by_their_bonds": {"C to 1 Al": 3, "C to 1 Al (×2)": 2}}, "known_errors": ["Against 9 binding energies of H, O and small molecules on Ru, Rh and Ir, derived from measurements, the mean absolute error was 0.33 eV (29% of the mean size) in rev-vdW-DF2, 0.49 (43%) in r²SCAN+rVV10, 0.33 (29%) in optB88-vdW and 0.29 (25%) in RPBE. In rev-vdW-DF2, all of them were too strong. RPBE's error is mostly that of NH₃ and two alkanes, which it binds too weakly or not at all. In rev-vdW-DF2, 7 differences between them of over 0.2 eV (0.61 on average) were 25% off, and 100% had the right sign. So rev-vdW-DF2 missed our pass mark (0.2 eV and 25%, with differences under 50% off and 85% right in sign). Trends between faces are barely tested. No measured case had a halogen, a precursor or a large ligand, or was on Mo or a compound.", "In all 26 whole reactions that were checked against tabulated enthalpies (of metal halides, carbonyls and RuO₄), all four methods put the way from the gaseous precursor to the film too far uphill, by a mean 1.6 to 1.9 eV a molecule (47% to 57% of the mean size). Their spread doesn't show this error, and how it's shared among the steps is unknown.", "That check is of clean faces. Among spectators only two values were checked, water's binding among O on Ru and CO's barrier to burning among O on Rh (with 0.44 of a layer, against the measured 0.5), and the mean absolute error was 0.18 eV (20% of the mean size) in rev-vdW-DF2, 0.33 (37%) in r²SCAN+rVV10, 0.18 (21%) in optB88-vdW and 0.27 (30%) in RPBE. These are too few for a pass.", "A lower arrangement may exist. A fragment that is no step's reactant has seldom had such a start.", "Of 161 random states and tops on covered faces, a search twice as long from another seed found one lower by over 0.1 eV for 29 (18%), by 1.12 eV at most, and only a higher one for 25. It found one for 1 of the 2 that had none.", "In 14 random cases with no spin in the narrower cells, VASP's r²SCAN+rVV10 gave the saddles' heights over their two ends within 0.008 eV of this program's on average (1.0% of their mean size), and 0.04 eV at worst."], "search": "The learned potential PET-MAD relaxed 68 starts, and then 32 changes to the lowest. Some were set aside, as a spectator rose out of contact with the slab (7 starts); a spectator broke up (1 start). Another learned potential relaxed the lowest again. DFT relaxed 4 of the proposed structures.", "reaction": "Al(solid) + 2 CH4(g) → Al(CH3)2* + H2(g)", "its_energy_eV": {"covered": {"rev-vdW-DF2": 1.04, "r²SCAN+rVV10": 1.04, "optB88-vdW": 0.79, "RPBE": 1.73, "range": "0.94 eV, 82% of their mean size (0.25 eV without RPBE)", "signs": "agree"}, "clean": {"rev-vdW-DF2": 0.85, "r²SCAN+rVV10": 0.88, "optB88-vdW": 0.69, "RPBE": 1.46}}, "rise_from_the_clean_face_eV": {"rev-vdW-DF2": 0.19, "r²SCAN+rVV10": 0.16, "optB88-vdW": 0.1, "RPBE": 0.28, "range": "0.18 eV, 99% of their mean size (0.09 eV without RPBE)", "signs": "agree"}, "in_rev-vdW-DF2": {"bonded": "it lies clear of the slab; Al to a spectator's C (×2)", "bonded_on_the_clean_face": "Al to 4 Al and 1 Ru; C to 1 Al", "bonds_to_the_slab_Å": "none, and the nearest contact is 4.30 Å", "own_bonds_Å": {"Al1–C2": 1.97, "C2–H3": 1.1, "C2–H4": 1.1, "C2–H5": 1.1, "Al1–C6": 1.97, "C6–H7": 1.1, "C6–H8": 1.1, "C6–H9": 1.1}, "bader_charge_e": 0.78, "bader_charges_e": {"Al1": 2.25, "C2": -0.7, "H3": -0.01, "H4": -0.03, "H5": -0.0, "C6": -0.7, "H7": -0.02, "H8": -0.01, "H9": -0.01}, "work_function_eV": {"the_layer_alone": 4.07, "with_it": 3.86}, "wavenumbers_cm-1": "61 89 110 123 133 147 167 214 246 555 591 606 663 687 695 1180 1186 1399 1402 1404 1405 2924 2926 2990 2992 2995 2998", "to_the_nearest_spectators_Å": ["Al1–C(l) 2.16", "Al1–C(l) 2.23", "H4–H(l) 2.46"], "structure_Å": "Al1 0.00 0.00 4.23; C2 -1.56 -1.10 4.70; H3 -2.19 -0.59 5.45; H4 -2.21 -1.30 3.82; H5 -1.28 -2.08 5.12; C6 0.91 1.25 5.44; H7 1.91 1.54 5.08; H8 1.05 0.81 6.44; H9 0.33 2.18 5.57; C(l) 1.46 -1.09 3.07; C(l) -0.62 1.10 2.39; H(l) -3.96 -2.41 2.51"}, "notes": ["Some of the clean face's values are from a cell of another width.", "Al(CH3)2* is bound differently on the clean face (Al to 4 Al and 1 Ru; C to 1 Al), so the two faces' values are of unlike states."], "notes_on_the_results": {"doubts": ["In rev-vdW-DF2 1 of 4 starts of Al(CH3)2* didn't stay as they were. The lowest of those bonded to a spectator, or changed or pushed off one, 0.28 eV above the given state."]}, "run_times": ["a search for a fragment's layers with the learned potential PET-MAD (226 atoms): 6,252 s on 16 vCPUs (AMD EPYC).", "anneals by molecular dynamics, and relaxations with a learned potential, and not DFT (176 atoms): 105 s on one shared H100.", "relaxations with a learned potential, and not DFT, 2 runs (176 to 185 atoms): 3 to 4 s each on one shared H100.", "rev-vdW-DF2 relaxation of a slab in our DFT code, 8 runs (176 to 185 atoms): 407 to 1,313 s each on 16 vCPUs (AMD EPYC, Intel Xeon).", "rev-vdW-DF2 single point on a slab in our DFT code, with a search for lower electronic states, 3 runs (176 to 185 atoms): 47 to 567 s each on 16 vCPUs (AMD EPYC, Intel Xeon).", "a search for a fragment's poses with the learned potential PET-MAD (135 atoms): 609 s on 16 vCPUs (Intel Xeon).", "a search for a fragment's poses among spectators with the learned potential PET-MAD (185 atoms): 1,858 s on 16 vCPUs (Intel Xeon).", "r²SCAN+rVV10 single point on a slab in our DFT code, with a search for lower electronic states, 2 runs (176 to 185 atoms): 237 to 374 s each on 16 vCPUs (AMD EPYC).", "optB88-vdW single point on a slab in our DFT code, with a search for lower electronic states, 2 runs (176 to 185 atoms): 95 to 126 s each on 16 vCPUs (AMD EPYC).", "RPBE single point on a slab in our DFT code, with a search for lower electronic states, 2 runs (176 to 185 atoms): 84 to 236 s each on 16 vCPUs (AMD EPYC, Intel Xeon).", "rev-vdW-DF2 force constants of an adsorbate by finite differences in our DFT code, 2 runs (185 atoms): 1,156 to 2,509 s each on 16 vCPUs (AMD EPYC, Intel Xeon)."]}